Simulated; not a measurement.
{"formula": "Ca2PdCu4As3", "space_group": "P-4m2", "property": "Bader charges", "method": {"name": "r²SCAN, with Bader's analysis of the density", "program": "our DFT code", "known_error": "In our tests on over 100 crystals, our DFT code's and VASP's mean charges of an element differed by 0.01 e in the median, and by about 0.3 e at most, in perchlorates, where our DFT code's match a calculation with all the electrons."}, "notes": ["Sites are numbered by element in the order of the structure's list, and are given only where an element's atoms differ by 0.05 e or more.", "A Bader charge is not an oxidation state: in a salt it's usually smaller, and in an alloy it also counts how the atoms share the space.", "Our own script averages the atoms' charges, and gives any maximum of the density on a bond between two like atoms of a non-metal or metalloid to those atoms.", "Electrons between the atoms, as in an electride, count as an atom's unless the density has a maximum there."], "values": {"mean_charges_e": {"Ca": 1.44, "Pd": -0.48, "Cu": 0.04, "As": -0.85}, "charges_of_unlike_sites_e": {"Cu1": 0.12, "Cu2": 0.12, "Cu3": -0.04, "As1": -0.61, "As2": -0.97}, "mean_basin_volumes_Å3": {"Ca": 13.5, "Pd": 19.8, "Cu": 14.2, "As": 22.8}}, "structure": {"cell": {"a": 4.093, "c": 10.271}, "sites": [["Ca", "2g", 0, 0.5, 0.2518], ["Pd", "1a", 0, 0, 0], ["Cu", "1c", 0.5, 0.5, 0.5], ["Cu", "1d", 0, 0, 0.5], ["Cu", "2g", 0, 0.5, 0.8619], ["As", "1b", 0.5, 0.5, 0], ["As", "2g", 0, 0.5, 0.6354]], "relaxed_in": "r²SCAN", "starting_structure": "a calculated one from the Alexandria database"}, "ground_state": {"method": "r²SCAN", "program": "our DFT code", "energy_above_hull_meV_per_atom": 63, "magnetic_order": "none"}, "run_times": {"this_property": ["Our DFT code, r²SCAN single point with Bader charges (10 atoms, 486 k-points): 39 s on 4 vCPUs (AMD EPYC)."]}}